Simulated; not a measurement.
{"formula": "PtBi2Se", "space_group": "R-3m", "property": "electric field gradients and quadrupole couplings", "method": {"name": "r²SCAN+rVV10", "program": "dft", "known_error": "In our tests on 74 crystals, 83 quadrupole couplings of various elements lay typically 10% from the measured ones, and within 25% four times in five, though small ones can be far off."}, "notes": ["The gradients are for atoms at rest. Vzz is the tensor's principal value of largest size. A coupling is the size of eQVzz/h, for the isotope's tabulated quadrupole moment Q (Stone, IAEA, INDC(NDS)-0833, 2021, and for Bi arXiv:2503.19488). The gradients are calculated with harder PAW data than usual, which can change the gradients at elements other than Bi by about a tenth.", "Spin–orbit coupling is left out, which can move the gradients at and beside Pt and Bi. In our tests it moved some heavy elements' by next to nothing, and Bi's in Bi₂Se₃ by over half."], "caution": "Some of these results are doubtful; see the notes after them.", "structure": {"cell": {"a": 3.962, "c": 21.986}, "sites": [["Pt", "3a", 0, 0, 0], ["Bi", "6c", 0, 0, 0.2592], ["Se", "3b", 0, 0, 0.5]], "relaxed_in": "r²SCAN+rVV10", "starting_structure": "a calculated one from the Alexandria database"}, "values": {"sites": {"Pt": {"Vzz_1e21_V_per_m2": null}, "Bi": {"Vzz_1e21_V_per_m2": 10.8, "asymmetry": 0.0, "Vzz_axis": "along c", "isotope": "209Bi", "quadrupole_coupling_size_MHz": 110, "highest_NQR_line_MHz": 18.3}, "Se": {"Vzz_1e21_V_per_m2": 4.68, "asymmetry": 0.0}}}, "ground_state": {"method": "r²SCAN+rVV10", "program": "dft", "energy_above_hull_meV_per_atom": 98, "magnetic_order": "none"}, "notes_on_the_results": {"notes": ["In 10²¹ V/m², Vzz comes out as −14.2 (asymmetry 0.00) at Pt. That isn't given as a value, since it's what is left of large parts that cancel, on which our codes have disagreed.", "By Löwdin's projections, Bi's p orbital along the axis of Vzz holds 0.91 electrons, and the two across it 0.96 each on average. These counts move charge from anions to cations, so they compare only between sites with like neighbours, and to about 0.03 electron. In our tests an imbalance of under 0.2 electron followed the gradient poorly.", "At Se, a coarser mesh of k-points may change the gradient by up to a quarter, or by 0.04 × 10²¹ V/m² where it is small."]}, "run_times": {"this_property": ["r²SCAN+rVV10 single point with electric field gradients, 2 runs (4 atoms, 800 eV cutoff): 19 s (4,624 k-points) and 43 s (10,976 k-points) on 16 vCPUs (AMD EPYC).", "r²SCAN+rVV10 single point (4 atoms, 2,646 k-points): 25 s on 4 vCPUs (AMD EPYC).", "Together these used 18 vCPU-minutes."]}}